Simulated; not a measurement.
{"formula": "Mo2Te3Se", "space_group": "P3m1", "property": "piezoelectric response", "method": {"name": "r²SCAN+rVV10, from the Berry phases and stresses of strained cells, the Born charges and the vibrations at Γ, at 0 K, with the response to a field in r²SCAN", "program": "dft", "known_error": "In our tests of r²SCAN on three crystals like wurtzite, d₃₃ was 2 to 20% from the measured one, and a soft crystal's coefficients, or those whose electrons' and atoms' parts largely cancel, can be much further off."}, "notes": ["The coefficients are the independent ones of one domain, in Voigt's notation, with x along a and y in the plane of a and b. e is for a held strain, and d for a free crystal. Both change sign in the inverted crystal.", "The values leave out spin–orbit coupling.", "The remaining notes are on the crystal's structure and ground state.", "Without spin–orbit coupling, a narrow gap in r²SCAN+rVV10 of a compound of Sb, Te, Hg or Tl can be too wide as well as too narrow."], "caution": "Some of these results are doubtful; see the notes after them.", "structure": {"cell": {"a": 3.481, "c": 13.903}, "sites": [["Mo", "1a", 0, 0, 0], ["Mo", "1b", "1/3", "2/3", 0.4844], ["Te", "1a", 0, 0, 0.3535], ["Te", "1a", 0, 0, 0.6149], ["Te", "1b", "1/3", "2/3", 0.8683], ["Se", "1b", "1/3", "2/3", 0.114]], "relaxed_in": "r²SCAN+rVV10", "starting_structure": "a calculated one from the Materials Project"}, "values": {"largest_longitudinal_e_C_per_m2": 0.19, "largest_longitudinal_d_pC_per_N": 4.2, "largest_shear_d_pC_per_N": 3.3, "size_of_hydrostatic_d_pC_per_N": 4.0, "largest_longitudinal_g_mV_m_per_N": 55.5, "largest_thickness_coupling_k2_percent": 1.0, "largest_shear_thickness_coupling_k2_percent": 0.4, "largest_clamped_film_e31f_C_per_m2": 0.05, "largest_harvesting_figure_GPa": 0.02, "e_C_per_m2": {"e15": 0.02, "e22": 0.03, "e31": 0.03, "e33": 0.19}, "d_pC_per_N": {"d15": 1.4, "d22": 0.3, "d31": -0.1, "d33": 4.2}, "elastic_constants_GPa": {"C11": 141, "C12": 34.5, "C13": 11.7, "C33": 45.3, "C44": 17.3, "C14": 0.1}}, "ground_state": {"method": "r²SCAN+rVV10", "program": "dft", "energy_above_hull_meV_per_atom": 21, "magnetic_order": "none"}, "notes_on_the_results": {"notes": ["The longitudinal e is largest in size along c, at +0.19 C/m². Of that, +0.05 comes from the electrons with the atoms held, and +0.14 from the atoms' shifts, to which the vibration at 203 cm⁻¹ (51% Te and 44% Se, by kinetic energy) gives +0.13.", "A plate's most nearly longitudinal thickness vibration has a coupling k² of up to 1.0%, with the plate's normal along c. Along it, the static permittivity with the cell held is 8.5, and the stiffness against stretching is 45 GPa. A shear thickness vibration's k² is up to 0.4%, with the normal along (x, y, z) = (0.00, −0.52, 0.86). Its motion is along (x, y, z) = (0.00, 0.53, 0.85), with an e of 0.11 C/m² in size and a stiffness at zero field of 29.8 GPa. The static permittivity along that normal is 11.5.", "In a film that its substrate holds in the plane, the transverse coefficient e₃₁,f, which is the charge on its faces for a stretch in the plane, is up to 0.05 C/m² in size, with the film's normal along (x, y, z) = (0.00, 0.76, 0.65). The harvesting figure e₃₁,f²/ε is under 0.1 GPa.", "In size, the largest longitudinal d is 4.2 pC/N, along c. The largest voltage coefficient g of a plate with electrodes on its faces, which is d over the free crystal's permittivity, both along its normal, is 55.5 mV m/N, along c. The largest shear coefficient of any cut is 3.3 pC/N in size, with the field along (x, y, z) = (0.00, −0.65, 0.76), and the shear in a plane that contains the field. The hydrostatic coefficient, which is the polarisation that an equal pressure on all sides gives, is 4.0 pC/N in size. For a field along the polar axis, in whichever sense gives the larger result, the least of the three principal strain coefficients is −0.1 pC/N. That is no further from zero than its error of 0.8 pC/N, so its sign isn't settled.", "The remaining notes are on the crystal's structure and ground state.", "Learned potentials relaxed some other structures of this formula and put them higher, and DFT didn't calculate them, so one may still be lower."]}, "run_times": {"this_property": ["r²SCAN+rVV10 finite-difference Γ-point phonons with their ground state (6 atoms, 225 k-points): 35 s on 16 vCPUs (AMD EPYC).", "r²SCAN DFPT permittivity and Born charges with their ground state (6 atoms, 225 k-points, further k-points of its own for the field's response): 53 s on 4 vCPUs (Intel Xeon 6975P-C).", "r²SCAN+rVV10 single point with Berry-phase polarisation, 5 runs (6 atoms, 676 k-points): 85 s to 1.8 min each on 4 vCPUs, summing to 8.3 min.", "Together these used 46 vCPU-minutes."]}}